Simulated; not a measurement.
{"formula": "KUO2(SO4)(OH)·H2O", "space_group": "P2_1/c", "property": "refractive index and optical absorption", "method": {"name": "r²SCAN by independent particles, moved to HSE06's gap, without excitons, local fields, phonons or spin–orbit coupling", "program": "dft", "known_error": "In our tests on 54 crystals with direct gaps over 1.2 eV, it missed the refractive index measured below the gap by 3% on average, while Abbe numbers were about a quarter too high, and absorption near the edge was often only half the measured."}, "notes": ["The onsets share the error of HSE06's gap.", "Coordinates of k are in the reciprocal axes of the conventional cell.", "The remaining notes are on the crystal's structure and ground state.", "Where empty 5f levels set the gap, that in r²SCAN can be far narrower than a hybrid functional's, and we haven't tested it against measurement.", "With spin–orbit coupling a gap in r²SCAN is usually too narrow, so it needn't be nearer the real one than the gap without."], "caution": "Some of these results are doubtful; see the notes after them.", "values": {"refractive_index_at_long_wavelengths": 1.68, "electronic_permittivity": 2.82, "refractive_index_at_589_nm": 1.7, "refractive_index_at_589_nm_by_polarisation": {"at 30° from c": 1.64, "along b": 1.7, "at 12° from a": 1.76}, "birefringence_at_long_wavelengths": 0.119, "birefringence_at_589_nm": 0.117, "abbe_number": 39, "onset_of_direct_absorption_at_1_per_μm_eV": 4.52, "onset_above_band_gap_eV": 0.06, "onset_of_direct_absorption_at_10_per_μm_eV": 4.7, "direct_absorption_at_589_nm_per_μm": 0, "efficiency_of_an_ideal_solar_cell_0.5_μm_thick_by_direct_absorption_percent": 0.0}, "structure": {"cell": {"a": 8.062, "b": 7.913, "c": 11.363, "beta": 107.63}, "sites": [["K", "4e", 0.0663, 0.0407, 0.2997], ["U", "4e", 0.4219, 0.1007, 0.7048], ["H", "4e", 0.1393, 0.1934, -0.0099], ["H", "4e", 0.3285, 0.1212, 0.0192], ["H", "4e", 0.3345, 0.6672, 0.3452], ["S", "4e", 0.2033, 0.7346, 0.5364], ["O", "4e", 0.0759, 0.6673, 0.5935], ["O", "4e", 0.1497, 0.706, 0.4024], ["O", "4e", 0.2184, 0.5784, 0.0595], ["O", "4e", 0.2457, 0.1672, 0.7594], ["O", "4e", 0.2636, 0.2231, 0.0221], ["O", "4e", 0.3762, 0.6527, 0.5917], ["O", "4e", 0.4104, 0.5132, 0.8483], ["O", "4e", 0.428, 0.6481, 0.3082]], "relaxed_in": "r²SCAN", "starting_structure": "a measured one from the Crystallography Open Database"}, "ground_state": {"method": "r²SCAN", "program": "dft", "energy_above_hull_meV_per_atom": 0, "magnetic_order": "none"}, "notes_on_the_results": {"notes": ["Every transition is moved up by 1.81 eV, which makes the least direct gap 4.46 eV, as in HSE06. That is also its band gap.", "The transition across r²SCAN's least direct gap, at the zone-boundary point k = (0.5, 0, 0), is forbidden or nearly so: its Kane energy 2|p|²/m is under 0.01 eV. No transition at that point up to 3.0 eV higher has a mean Kane energy of 1 eV.", "Some polarisation reaches 1 per μm at 4.49 eV, and at 4.58 eV all of them do, a spread of 0.09 eV. The first polarisation lies at 51° from a and the last at 31° from c, 88° apart.", "Up to 11 eV, the mean ε₂, smoothed by 0.1 eV, has 6 peaks, of which the lowest in energy and the most prominent are 1.1 at 4.9 eV, 1.2 at 5.6 eV, 0.85 at 8.0 eV and 1.5 at 9.6 eV.", "Local fields, which are strong in a molecule or a molecular ion, would lower the index most along its bonds, and can halve the birefringence. With an empty 5f shell, the real absorption can begin far under HSE06's gap. UO₃'s begins about 1 eV under it (Wei et al., Chem. Sci. 16, 6744, 2025), and uranyl salts absorb from 2.5 eV (Skrodzki et al., Sci. Rep. 8, 11629, 2018), though our HSE06 gives UO₂F₂ a gap of 5.0 eV. If p, d or f levels of uranium form a band edge, spin–orbit coupling mixes them, which can brighten a weak or forbidden transition, though not one that parity forbids, and can shrink the spread between polarisations. r²SCAN misplaces the f levels of uranium, so the transitions from or to them are unreliable.", "Spin–orbit coupling, which is left out, narrows the least direct gap by 0.30 eV, and may move the onsets by as much.", "A uranyl group also absorbs light from about 2.5 eV (Skrodzki et al., 2018, Sci. Rep. 8, 11629), by an excitation within the group, which a band gap leaves out.", "The remaining notes are on the crystal's structure and ground state.", "The ground state's band edges weren't searched for again with spin–orbit coupling, so its gap with that may be too wide."]}, "run_times": {"this_property": ["HSE06 single point with band energies (56 atoms, 18 k-points, bands at 6 k-points): 7.2 min on 32 vCPUs (AMD EPYC).", "r²SCAN single point with independent-particle optics (56 atoms, 24 k-points, 362 bands, k·p interpolation between the k-points): 80 s on 16 vCPUs (AMD EPYC).", "r²SCAN single point with independent-particle optics (56 atoms, 24 k-points, 1 k-point for the optics, 132 empty bands): 42 s on 16 vCPUs (AMD EPYC).", "Together these used 4.4 vCPU-hours."]}}